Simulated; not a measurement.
{"conductor": "CuAl2 (θ phase)", "space_group": "I4/mcm (140)", "shape": "a free-standing (110) film with both faces ending in Al that, as cut, lies 1.35 Å above the next layer, of Al", "atoms_in_the_bare_cut's_repeat": "Al18Cu8", "nominal_thickness_nm_at_r²SCAN's_lattice": 1.84, "series": ["The (110) films of CuAl2 (θ phase) with both faces ending in Al that, as cut, lies 1.35 Å above the next layer, of Al", "Conductors' bare films of about 1.8 nm in thickness"], "about": "The ballistic conductance counts the channels that are open along the current, with the atoms at rest. It's the most that this perfect periodic structure could pass, with ideal contacts, and isn't a resistivity: a real line conducts far less once it's longer than a mean free path, and roughness can scatter its surface's states most.", "method": "Plane-wave PAW DFT in VASP, in r²SCAN, PBEsol and RPBE, at 450 eV, with the datasets Al and Cu, about 15 Å of vacuum and no dipole correction. The structure is r²SCAN's, and in PBEsol and RPBE it's scaled evenly to that method's own bulk volume, without being relaxed again. The self-consistent run, which gives the work function, has a Gaussian smearing of 0.06 eV, and k-points that span 60 Å or more. In its fixed potential we took the bands and their slopes at 120 k-points in r²SCAN. Our own script then continued each level linearly across its cell of that mesh, found the chemical potential at 300 K, and averaged the number of open channels over the electrons' energies. The bulk's values are calculated likewise, along the same direction. The nominal thickness is that of a layer that holds the conductor's atoms at the bulk's mean volume for an atom. The excess energy is at 0 K, over as much of the bulk crystal as its atoms make, with the rest as Al metal. That is a lower bound, as the conductor may form a richer compound before it can stand beside that element. 1 fΩ m² is 10⁻¹⁵ Ω m², and one quantum is 77.5 µS.", "structure_found_by": "It's a flat cut through the crystal. It keeps r²SCAN's bulk lattice along its plane, in the shortest repeat. PBEsol relaxed all its atoms, both as cut and from a shaken start with no symmetry. The shaken one ended no lower, to within 8 meV, so r²SCAN then relaxed the other. Longer repeats and other packings weren't searched, so it needn't be the lowest form, and a real film might reconstruct or break up. r²SCAN's relaxation has 0.1 eV of smearing, and k-points that span 40 Å or more. With those it also tried a start with parallel moments and one with mixed signs. No moment of 0.1 μB stayed that lowers the cell by 3 meV, so the final runs start with no spin.", "tests": "Our sums gave free electrons' exact conductance within 1% in one, two and three dimensions, but they can miscount at a node or a small gap, usually upwards, unless the mesh there is very fine. Several metals' bulk conductances are within about 1% of those that a second code, our DFT code, gave by another method, and CoSi's and CuAl2's within 3%. A finer mesh moved most tested bulks' by at most about 1%. In seven films, of Cu, Ru, Mo, NiAl, MoP, CoSi and NbAs, a cutoff of 600 eV, 5 Å more vacuum, denser k-points or a finer mesh for the bands moved r²SCAN's conductance by at most 1.1%, its excess energy by 0.4% and its work function by 0.03 eV (0.7%). ", "lab_check": "The conductance hasn't been checked against measurements. The work functions missed our check, on 24 clean faces of ten elements, in films of 1.5 nm or more, against Derry, Kern and Worth's recommended values (as arXiv:1902.07811 quotes them). On average r²SCAN's were 0.28 eV (5.9%) off, PBEsol's 0.20 eV (4.2%) and RPBE's 0.41 eV (8.7%), mostly too low, where our mark was 5%. Their changes between faces were 38 to 43% off, against a mark of 35%, though about 89% had the right sign.", "results": {"r²SCAN": {"ballistic_conductance_along": {"[001]": {"in_quanta_of_2e2_over_h_per_nm_of_width": 19.5, "per_area_of_the_cross_section_per_fOhm_m2": 0.822, "the_bulk's_per_fOhm_m2": 1.11, "over_the_bulk's": 0.737, "quanta_with_the_chemical_potential_shifted_by_eV": {"-0.2": 20.8, "-0.1": 20.3, "+0.1": 20.2, "+0.2": 19.6}, "conductivity_over_the_bulk's_if_all_states_had_one_lifetime": 0.565}, "[1-1-1]": {"in_quanta_of_2e2_over_h_per_nm_of_width": 17.9, "per_area_of_the_cross_section_per_fOhm_m2": 0.753, "the_bulk's_per_fOhm_m2": 0.955, "over_the_bulk's": 0.789, "quanta_with_the_chemical_potential_shifted_by_eV": {"-0.2": 19.6, "-0.1": 18.7, "+0.1": 17.8, "+0.2": 17.1}, "conductivity_over_the_bulk's_if_all_states_had_one_lifetime": 0.631}}, "density_of_states_at_the_chemical_potential_per_eV_and_atom_of_the_conductor": 0.327, "the_bulk's_density_of_states": 0.309, "work_function_eV": 4.5, "excess_energy_eV_per_atom": 0.111, "excess_energy_per_nominal_surface_J_m2": 1.13}, "PBEsol": {"lengths_scaled_by": 1.0025, "ballistic_conductance_along": {"[001]": {"in_quanta_of_2e2_over_h_per_nm_of_width": 20.6, "per_area_of_the_cross_section_per_fOhm_m2": 0.869, "the_bulk's_per_fOhm_m2": 1.14, "over_the_bulk's": 0.76, "quanta_with_the_chemical_potential_shifted_by_eV": {"-0.2": 21.5, "-0.1": 21.6, "+0.1": 21.2, "+0.2": 20.2}, "conductivity_over_the_bulk's_if_all_states_had_one_lifetime": 0.579}, "[1-1-1]": {"in_quanta_of_2e2_over_h_per_nm_of_width": 19.2, "per_area_of_the_cross_section_per_fOhm_m2": 0.806, "the_bulk's_per_fOhm_m2": 0.983, "over_the_bulk's": 0.82, "quanta_with_the_chemical_potential_shifted_by_eV": {"-0.2": 20.6, "-0.1": 20.0, "+0.1": 19.0, "+0.2": 17.9}, "conductivity_over_the_bulk's_if_all_states_had_one_lifetime": 0.648}}, "density_of_states_at_the_chemical_potential_per_eV_and_atom_of_the_conductor": 0.36, "the_bulk's_density_of_states": 0.327, "work_function_eV": 4.44, "excess_energy_eV_per_atom": 0.117, "excess_energy_per_nominal_surface_J_m2": 1.2}, "RPBE": {"lengths_scaled_by": 1.0202, "ballistic_conductance_along": {"[001]": {"in_quanta_of_2e2_over_h_per_nm_of_width": 21.0, "per_area_of_the_cross_section_per_fOhm_m2": 0.866, "the_bulk's_per_fOhm_m2": 1.13, "over_the_bulk's": 0.767, "quanta_with_the_chemical_potential_shifted_by_eV": {"-0.2": 21.0, "-0.1": 21.6, "+0.1": 21.3, "+0.2": 20.0}, "conductivity_over_the_bulk's_if_all_states_had_one_lifetime": 0.57}, "[1-1-1]": {"in_quanta_of_2e2_over_h_per_nm_of_width": 19.5, "per_area_of_the_cross_section_per_fOhm_m2": 0.805, "the_bulk's_per_fOhm_m2": 0.971, "over_the_bulk's": 0.829, "quanta_with_the_chemical_potential_shifted_by_eV": {"-0.2": 20.6, "-0.1": 20.2, "+0.1": 19.3, "+0.2": 17.7}, "conductivity_over_the_bulk's_if_all_states_had_one_lifetime": 0.635}}, "density_of_states_at_the_chemical_potential_per_eV_and_atom_of_the_conductor": 0.394, "the_bulk's_density_of_states": 0.335, "work_function_eV": 4.32, "excess_energy_eV_per_atom": 0.099, "excess_energy_per_nominal_surface_J_m2": 0.98}}, "agreement_on_the_conductance_per_area": {"[001]": {"range_across_methods_as_percent_of_their_mean": 6, "it_is": "below the bulk's in every method"}, "[1-1-1]": {"range_across_methods_as_percent_of_their_mean": 7, "it_is": "below the bulk's in every method"}}, "inside_the_film": {"about": "In r²SCAN. The shares of the conductance along [001] weigh each state by its projections on the atoms' spheres, which favour d orbitals.", "layers": 17, "spacings_of_the_top_layers_in_the_bulk_and_here_A": [[1.349, 1.23], [0.77, 0.911], [0.77, 0.701]], "percent_of_the_conductance_by_layer_from_the_top": [["Al2", 5.7], ["Al", 2.5], ["Cu2", 13.0], ["Al", 2.3], ["Al2", 5.5], ["Al", 2.8], ["Cu2", 13.0], ["Al", 2.5], ["Al2", 5.3], ["Al", 2.5], ["Cu2", 13.0], ["Al", 2.8], ["Al2", 5.5], ["Al", 2.3], ["Cu2", 13.0], ["Al", 2.5], ["Al2", 5.7]]}, "structure_in_r²SCAN": {"repeat_A": [[4.7938, 0.0, 0.0], [2.3969, 4.2391, 0.0]], "currents'_directions": {"[001]": [1.0, 0.0, 0.0], "[1-1-1]": [0.492, -0.87, 0.0]}, "atoms_A": [["Al", 4.794, 3.485, 7.526], ["Al", 0.0, 0.754, 7.526], ["Al", 2.397, 2.12, 8.756], ["Cu", 3.595, 4.239, 9.667], ["Cu", 5.992, 4.239, 9.667], ["Al", 4.794, 2.12, 10.368], ["Al", 2.397, 3.466, 11.775], ["Al", 2.397, 0.773, 11.775], ["Al", 4.794, 2.12, 13.105], ["Cu", 5.992, 4.239, 13.884], ["Cu", 3.595, 4.239, 13.884], ["Al", 2.397, 2.12, 14.647], ["Al", 4.794, 3.467, 16.0], ["Al", 0.0, 0.773, 16.0], ["Al", 2.397, 2.12, 17.353], ["Cu", 3.595, 4.239, 18.116], ["Cu", 5.992, 4.239, 18.116], ["Al", 4.794, 2.12, 18.895], ["Al", 2.397, 3.466, 20.225], ["Al", 2.397, 0.773, 20.225], ["Al", 4.794, 2.12, 21.632], ["Cu", 5.992, 4.239, 22.333], ["Cu", 3.595, 4.239, 22.333], ["Al", 2.397, 2.12, 23.244], ["Al", 4.794, 3.485, 24.474], ["Al", 0.0, 0.754, 24.474]]}, "run_times": ["r²SCAN relaxation of a bulk crystal, in VASP, 4 runs (1 to 6 atoms): 12 to 274 s each on 16 vCPUs (AMD EPYC).", "r²SCAN bands of a bulk crystal, in VASP (6 atoms): 454 s on 32 vCPUs (AMD EPYC).", "PBEsol relaxation of a bulk crystal, in VASP, 4 runs (1 to 6 atoms): 6 to 126 s each on 16 vCPUs (AMD EPYC).", "PBEsol bands of a bulk crystal, in VASP (6 atoms): 163 s on 32 vCPUs (AMD EPYC).", "RPBE relaxation of a bulk crystal, in VASP, 4 runs (1 to 6 atoms): 6 to 134 s each on 16 vCPUs (AMD EPYC).", "RPBE bands of a bulk crystal, in VASP (6 atoms): 176 s on 32 vCPUs (Intel Xeon).", "PBEsol relaxation of a film, in VASP, 2 runs (26 atoms): 282 to 737 s each on 32 vCPUs (AMD EPYC).", "r²SCAN relaxation of a film, in VASP (26 atoms): 836 s on 32 vCPUs (AMD EPYC).", "r²SCAN single point of a film, in VASP, 2 runs (26 atoms): 1,579 to 1,582 s each on 32 vCPUs (Intel Xeon).", "r²SCAN bands of a film, in VASP (26 atoms): 4,080 s on 32 vCPUs (AMD EPYC).", "r²SCAN single point of a bulk crystal, in VASP, 2 runs (1 to 6 atoms): 20 to 382 s each on 16 vCPUs (AMD EPYC).", "PBEsol bands of a film, in VASP (26 atoms): 1,050 s on 32 vCPUs (AMD EPYC).", "PBEsol single point of a bulk crystal, in VASP, 2 runs (1 to 6 atoms): 5 to 424 s each on 16 vCPUs (AMD EPYC).", "RPBE bands of a film, in VASP (26 atoms): 1,245 s on 32 vCPUs (AMD EPYC).", "RPBE single point of a bulk crystal, in VASP, 2 runs (1 to 6 atoms): 37 to 441 s each on 16 vCPUs (AMD EPYC)."]}